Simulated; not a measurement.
{"formula": "Ag2SeF6", "space_group": "C2/m", "property": "shifts of the vibrations at Γ with pressure", "method": {"name": "harmonic modes at Γ, from force constants by perturbation theory in r²SCAN, in cells with 2% less and more volume, with the shape and atoms relaxed", "program": "The DFT code, with our own scripts for the modes and their slopes", "known_error": "In our tests on 14 insulators without moments, half of 62 measured slopes, all under 10 cm⁻¹ per GPa, were met within 0.4, and nine in ten within 1.1."}, "notes": ["A Grüneisen parameter is −d ln ν/d ln V, and a slope is that times the frequency over the bulk modulus, both at zero pressure and 0 K.", "A line whose frequency is imaginary or zero is given no shift.", "Under 50 cm⁻¹ neither a Grüneisen parameter nor a slope counts as a value, since a small error in the forces can change them much.", "In our tests, two codes' Grüneisen parameters differed by up to 0.15 for lines above 170 cm⁻¹, and mostly by up to 0.4 for those from 90 to 150, and none under 90 was compared. For a line near 90 cm⁻¹ that pressure softens fast, they were −5.9 and −4.4.", "Polar modes are taken at their transverse frequencies.", "The cell's angles change too, so the axes' changes needn't add up to the volume's.", "A negative frequency is an imaginary one.", "Wavevectors q are in the reciprocal axes of the conventional cell.", "The remaining notes are on the crystal's structure and ground state.", "r²SCAN puts Cu's and Ag's filled d levels too high, so such a compound's gap is typically 1 to 2 eV too narrow, and can close."], "caution": "Some of these results are doubtful; see the notes after them.", "structure": {"cell": {"a": 6.747, "b": 7.323, "c": 5.803, "beta": 113.77}, "sites": [["Ag", "4i", 0.3525, 0, 0.6293], ["Se", "2a", 0, 0, 0], ["F", "4i", 0.2938, 0, 0.0199], ["F", "8j", 0.0867, 0.1786, 0.2724]], "relaxed_in": "r²SCAN", "starting_structure": "a calculated one from the Alexandria database"}, "values": {"highest_mode_slope_cm-1_per_GPa": null, "highest_mode_gruneisen_parameter": null, "least_gruneisen_parameter_of_modes_from_50_cm-1": null, "modes": [{"frequency_cm-1": -169, "symmetry": "Au", "allowed_in": "infrared", "gruneisen_parameter": null, "slope_cm-1_per_GPa": null, "kinetic_energy_and_motion": "F 98%; bends SeF₆ groups"}, {"frequency_cm-1": -112, "symmetry": "Bu", "allowed_in": "infrared", "gruneisen_parameter": null, "slope_cm-1_per_GPa": null, "kinetic_energy_and_motion": "F 92%"}, {"frequency_cm-1": -19, "symmetry": "Bg", "allowed_in": "Raman", "gruneisen_parameter": null, "slope_cm-1_per_GPa": null, "kinetic_energy_and_motion": "F 97%; turns SeF₆ groups"}, {"frequency_cm-1": 47, "symmetry": "Bu", "allowed_in": "infrared", "gruneisen_parameter": null, "slope_cm-1_per_GPa": null, "kinetic_energy_and_motion": "F 74%, Ag 17%"}, {"frequency_cm-1": 58, "symmetry": "Ag", "allowed_in": "Raman", "gruneisen_parameter": null, "slope_cm-1_per_GPa": null, "kinetic_energy_and_motion": "Ag 78%, F 22%"}, {"frequency_cm-1": 78, "symmetry": "Bu", "allowed_in": "infrared", "gruneisen_parameter": null, "slope_cm-1_per_GPa": null, "kinetic_energy_and_motion": "F 56%, Ag 36%"}, {"frequency_cm-1": 95, "symmetry": "Bg", "allowed_in": "Raman", "gruneisen_parameter": null, "slope_cm-1_per_GPa": null, "kinetic_energy_and_motion": "F 51%, Ag 49%"}, {"frequency_cm-1": 110, "symmetry": "Ag", "allowed_in": "Raman", "gruneisen_parameter": null, "slope_cm-1_per_GPa": null, "kinetic_energy_and_motion": "Ag 94%"}, {"frequency_cm-1": 115, "symmetry": "Au", "allowed_in": "infrared", "gruneisen_parameter": null, "slope_cm-1_per_GPa": null, "kinetic_energy_and_motion": "F 53%, Ag 34%"}, {"frequency_cm-1": 117, "symmetry": "Bg", "allowed_in": "Raman", "gruneisen_parameter": null, "slope_cm-1_per_GPa": null, "kinetic_energy_and_motion": "F 52%, Ag 48%"}, {"frequency_cm-1": 129, "symmetry": "Ag", "allowed_in": "Raman", "gruneisen_parameter": null, "slope_cm-1_per_GPa": null, "kinetic_energy_and_motion": "F 74%, Ag 26%; turns SeF₆ groups"}, {"frequency_cm-1": 150, "symmetry": "Au", "allowed_in": "infrared", "gruneisen_parameter": null, "slope_cm-1_per_GPa": null, "kinetic_energy_and_motion": "F 96%; bends SeF₆ groups"}, {"frequency_cm-1": 182, "symmetry": "Bu", "allowed_in": "infrared", "gruneisen_parameter": null, "slope_cm-1_per_GPa": null, "kinetic_energy_and_motion": "F 55%, Ag 34%"}, {"frequency_cm-1": 189, "symmetry": "Au", "allowed_in": "infrared", "gruneisen_parameter": null, "slope_cm-1_per_GPa": null, "kinetic_energy_and_motion": "F 74%, Se 17%; bends SeF₆ groups"}, {"frequency_cm-1": 210, "symmetry": "Bg", "allowed_in": "Raman", "gruneisen_parameter": null, "slope_cm-1_per_GPa": null, "kinetic_energy_and_motion": "F 100%; bends SeF₆ groups"}, {"frequency_cm-1": 227, "symmetry": "Ag", "allowed_in": "Raman", "gruneisen_parameter": null, "slope_cm-1_per_GPa": null, "kinetic_energy_and_motion": "F 99%; bends SeF₆ groups"}, {"frequency_cm-1": 245, "symmetry": "Ag", "allowed_in": "Raman", "gruneisen_parameter": null, "slope_cm-1_per_GPa": null, "kinetic_energy_and_motion": "F 99%; bends SeF₆ groups"}, {"frequency_cm-1": 256, "symmetry": "Bu", "allowed_in": "infrared", "gruneisen_parameter": null, "slope_cm-1_per_GPa": null, "kinetic_energy_and_motion": "F 91%; bends SeF₆ groups"}, {"frequency_cm-1": 323, "symmetry": "Bu", "allowed_in": "infrared", "gruneisen_parameter": null, "slope_cm-1_per_GPa": null, "kinetic_energy_and_motion": "Se 64%, F 35%; stretches Se–F antisymmetrically"}, {"frequency_cm-1": 331, "symmetry": "Bu", "allowed_in": "infrared", "gruneisen_parameter": null, "slope_cm-1_per_GPa": null, "kinetic_energy_and_motion": "Se 59%, F 41%; stretches Se–F antisymmetrically"}, {"frequency_cm-1": 344, "symmetry": "Au", "allowed_in": "infrared", "gruneisen_parameter": null, "slope_cm-1_per_GPa": null, "kinetic_energy_and_motion": "F 51%, Se 49%; stretches Se–F antisymmetrically"}, {"frequency_cm-1": 380, "symmetry": "Ag", "allowed_in": "Raman", "gruneisen_parameter": null, "slope_cm-1_per_GPa": null, "kinetic_energy_and_motion": "F 100%; stretches Se–F antisymmetrically"}, {"frequency_cm-1": 384, "symmetry": "Bg", "allowed_in": "Raman", "gruneisen_parameter": null, "slope_cm-1_per_GPa": null, "kinetic_energy_and_motion": "F 100%; stretches Se–F antisymmetrically"}, {"frequency_cm-1": 518, "symmetry": "Ag", "allowed_in": "Raman", "gruneisen_parameter": null, "slope_cm-1_per_GPa": null, "kinetic_energy_and_motion": "F 100%; stretches Se–F symmetrically"}], "bulk_modulus_GPa": 29, "percent_change_of_axes_for_1_percent_of_volume": {"a": 0.49, "b": 0.29, "c": 0.58}}, "ground_state": {"method": "r²SCAN", "program": "dft", "energy_above_hull_meV_per_atom": 56, "magnetic_order": "none"}, "notes_on_the_results": {"notes": ["An imaginary frequency means that in r²SCAN the crystal would distort along that vibration. Moving the atoms along the vibration at 169i cm⁻¹ would lower the space group to C2.", "No shift counts as a value, since the structure is unstable as calculated.", "Its harmonic spectrum, by frozen waves, has a mode of 175i cm⁻¹ at q = (1, 0, 1/2), so the crystal may distort at 0 K, and all of this is for the undistorted structure."]}, "run_times": {"this_property": ["r²SCAN relaxation in a fixed cell, 9 runs (9 atoms, 324 k-points): from 7 s (1 step) to 15 s (5 steps) on 16 vCPUs (AMD EPYC), summing to 1.8 min.", "r²SCAN DFPT Γ-point phonons with their ground state, 3 runs (9 atoms, 100 k-points): 19 to 22 s each on 16 vCPUs (Intel Xeon), summing to 61 s.", "Together these used 46 vCPU-minutes."]}}